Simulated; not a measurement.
{"property": "how strain changes a hop's barrier", "host": "bcc Ta", "formula": "Ta", "defect": "Mg on a site of Ta paired with a vacancy of Ta", "symbol": "Mg_Ta–v_Ta", "method": "Plane-wave PAW DFT, in a supercell of 128 sites with 4×4×4 k-points, Methfessel–Paxton smearing of 0.2 eV and the defect's own symmetry, at 0 K and without vibrations, dispersion or spin–orbit coupling. The starts are the lowest form and the highest saddle of the lowest path for long-range travel that a search with elastic bands had found in r²SCAN, without strain and with an older build. That path keeps the vacancy within 4.7 Å of the guest. PBEsol relaxed the atoms to 0.005 eV/Å without strain, and to 0.01 at each strain of the series. The saddle, to twice those forces, came from a minimum-mode search on 2×2×2 k-points that tested its curvature and order once but not its ends, and was mostly followed by relaxations across that mode and our own Newton steps along it. r²SCAN and RPBE each moved the atoms again, without strain. Each method has its own lattice and elastic constants, and its cutoff's middle is 390 eV in PBEsol, 450 eV in r²SCAN and 390 eV in RPBE. Each relaxed cell was searched for lower electronic states of that symmetry. A strained one starts from the unstrained structure and magnetic order, so another form may come lower under strain. Dipoles come from the stress less the perfect supercell's, averaged over the defect's own symmetry.", "known_error": "This kind missed its check against measurements. The main methods missed five measured migration volumes, all small and four of them in metals, by 93% of their mean size on average, and one in its sign. PBEsol came within 15% on average of ten activation volumes of diffusion in Cu, Ag, Au and Al, but those are mostly the vacancy's formation. Five interstitials' anisotropies at rest in bcc metals came within 4% on average, though four were measured only as one range. No compound or saddle's anisotropy was checked. The k-mesh suits the barrier and the migration volume, in which its error mostly cancels, but is coarse for each state's own relaxation volume and dipole. ", "definitions": "Strain and stress are positive in tension. The conventional cell's a lies along x and its b in the plane of x and y, and tensors are listed as xx, yy, zz, yz, xz and xy. The elastic dipole is minus the formation energy's slope in the strain, with the atoms' chemical potentials fixed. The relaxation volume is that energy's slope in the pressure, where 1 Å³ is 6.24 meV/GPa. It's the crystal's change of volume at a fixed number of sites. An atom's listed neighbours are only its nearest, and may leave out bonds that are over about a tenth longer. So these volumes and the series leave out the new site that a vacancy's atom may take elsewhere, which its formation volume and enthalpy would include. The barrier is the saddle's energy over the lowest form's, which needn't lie beside it, and leaves out the defect's formation. The migration dipole is the saddle's less the mean over the lowest form's orientations, and a positive migration volume means that pressure raises the barrier. Under biaxial strain the crystal is a film on the named plane with a free face, and under uniaxial stress a bar along the named direction with free sides, both by linear elasticity. Slopes are for the printed orientation under each equivalent plane or direction. The series takes at each sign the one that lowers the energy most, as if the defect could turn, and does so for the form and the saddle separately, so it gives the easiest copy of this hop, which needn't be enough for long-range travel. The barrier's slopes hold only while a strain splits the lowest form's orientations by less than kT.", "notes": ["Another form lay within 0.15 eV of the lowest, and could fall below it under strain."], "host_crystal": {"space_group": "Im-3m", "a_b_c_Å": {"PBEsol": [3.281, 3.281, 3.281], "r²SCAN": [3.304, 3.304, 3.304], "RPBE": [3.339, 3.339, 3.339]}, "volume_per_atom_Å3": {"PBEsol": 17.65, "r²SCAN": 18.04, "RPBE": 18.61}, "bulk_modulus_GPa": {"PBEsol": 206, "r²SCAN": 201, "RPBE": 186}, "elastic_constants_in_PBEsol_GPa": {"C11": 286, "C12": 166, "C44": 77}}, "lowest_form": {"structure_in_PBEsol": {"point_group_within_0.04_Å": "3m", "in_words": "One Mg has 10 Ta at 2.89 to 3.13 Å, and lies 0.18 Å from a site of Ta, which in the perfect crystal has 8 neighbours at a mean 2.84 Å. A site of Ta, which in the perfect crystal has 8 neighbours at a mean 2.84 Å, is empty, with 7 Ta at 2.66 to 2.73 Å and 1 Mg at 2.66 Å from its middle.", "nearest_atoms_Å": ["Mg -0.77 -0.77 0.77", "Ta 2.30 2.30 -2.30", "Ta 2.33 -0.81 -2.33", "Ta 2.33 2.33 0.81", "Ta -0.81 2.33 -2.33", "Ta 2.37 -0.80 0.80", "Ta -0.80 2.37 0.80", "Ta -0.80 -0.80 -2.37", "Ta -2.63 0.80 -0.80", "Ta 0.80 0.80 2.63", "Ta 0.80 -2.63 -0.80", "Ta -2.52 -2.52 -0.80", "Ta 0.80 -2.52 2.52", "Ta -2.52 0.80 2.52", "Ta -2.52 -2.52 2.52"]}, "Bader_charges_and_volumes_in_PBEsol": "Mg +1.43 e and 6.4 Å³", "elastic_dipole_eV": {"PBEsol": [-7.8, -7.8, -7.8, 0.8, 0.8, -0.8], "r²SCAN": [-8.1, -8.1, -8.1, 0.5, 0.5, -0.5], "RPBE": [-7.1, -7.1, -7.1, 0.6, 0.6, -0.6]}, "relaxation_volume_Å3": {"PBEsol": -6.1, "r²SCAN": -6.4, "RPBE": -6.1}}, "saddle": {"structure_in_PBEsol": {"point_group_within_0.04_Å": "m", "in_words": "One Mg has 10 Ta at 2.85 to 3.16 Å, and lies 0.21 Å from a site of Ta, which in the perfect crystal has 8 neighbours at a mean 2.84 Å. One Ta lies between the sites, with 6 Ta at 2.76 to 2.81 Å. A site of Ta, which in the perfect crystal has 8 neighbours at a mean 2.84 Å, is empty, with 1 Mg at 2.63 Å and 6 Ta at 2.71 to 2.88 Å from its middle. A site of Ta, which in the perfect crystal has 8 neighbours at a mean 2.84 Å, is empty, with 7 Ta at 2.70 to 2.88 Å from its middle.", "nearest_atoms_Å": ["Mg -1.75 -0.55 1.75", "Ta 0.60 0.18 -0.60", "Ta 2.95 0.94 -2.95", "Ta 1.33 2.55 1.82", "Ta 2.95 -2.19 0.18", "Ta -1.82 2.55 -1.33", "Ta -0.18 -2.19 -2.95", "Ta 2.97 -2.20 -2.97", "Ta -1.82 2.59 1.82", "Ta 1.38 2.71 -1.38", "Ta 3.10 0.99 0.25", "Ta -0.25 0.99 -3.10", "Ta 1.40 -0.63 1.96", "Ta -1.96 -0.63 -1.40", "Ta -0.20 -2.39 0.20", "Ta -3.62 1.02 0.20", "Ta -0.20 1.02 3.62", "Ta -3.55 -2.33 0.23", "Ta -0.23 -2.33 3.55", "Ta -3.52 1.01 3.52"]}, "Bader_charges_and_volumes_in_PBEsol": "Mg +1.45 e and 6.2 Å³; Ta -0.04 e and 21.1 Å³", "elastic_dipole_eV": {"PBEsol": [-7.1, -7.6, -7.1, -1.7, 2.8, 1.7], "r²SCAN": [-7.4, -7.7, -7.4, -1.5, 2.7, 1.5], "RPBE": [-6.3, -6.6, -6.3, -1.4, 2.6, 1.4]}, "relaxation_volume_Å3": {"PBEsol": -5.7, "r²SCAN": -6.0, "RPBE": -5.5}}, "hop": {"largest_moves_between_its_ends": "Ta by (-1.4, 1.5, 1.4) Å", "barrier_eV": {"PBEsol": 0.78, "r²SCAN": 0.83, "RPBE": 0.74}, "migration_dipole_eV": {"PBEsol": [0.7, 0.2, 0.7, -1.7, 2.8, 1.7], "r²SCAN": [0.6, 0.3, 0.6, -1.5, 2.7, 1.5], "RPBE": [0.8, 0.5, 0.8, -1.4, 2.6, 1.4]}, "migration_volume_Å3": {"PBEsol": 0.4, "r²SCAN": 0.4, "RPBE": 0.6}, "slopes_of_the_barrier": {"meV_per_%_of_biaxial_strain": {"(1 1 0), (0 1 -1)": {"PBEsol": 27, "r²SCAN": 25, "RPBE": 21}, "(1 -1 0), (0 1 1)": {"PBEsol": -41, "r²SCAN": -37, "RPBE": -37}, "(1 0 -1)": {"PBEsol": -59, "r²SCAN": -58, "RPBE": -56}, "(1 0 1)": {"PBEsol": 56, "r²SCAN": 53, "RPBE": 47}}, "meV_per_%_of_strain_under_uniaxial_stress": {"[1 0 0], [0 0 1]": {"PBEsol": -4, "r²SCAN": -3, "RPBE": -3}, "[0 1 0]": {"PBEsol": 3, "r²SCAN": 2, "RPBE": 1}}}, "classical_rates_with_an_assumed_prefactor_of_1e13_per_s": {"at_400_°C": {"log10_of_hops_per_s": {"PBEsol": 7.1, "r²SCAN": 6.8, "RPBE": 7.4}, "factor_at_1_GPa_of_pressure": {"PBEsol": 0.96, "r²SCAN": 0.96, "RPBE": 0.94}, "range_of_the_methods_in_decades": 0.6}}}, "agreement_of_the_methods": "Each of the defect's volumes and slopes has 3 methods. Of the 7 that aren't close to zero, they agree on every sign, and their range is a median 10% of the largest size.", "series_in_PBEsol": {"hydrostatic_pressure": {"volume_change_%": [-1.5, 0.0, 1.5], "pressure_GPa": [3.18, 0.0, -3.0], "lowest_form": {"mean_distance_from_Mg_to_its_10_nearest_Ta_Å": [2.965, 2.99, 3.016], "mean_distance_from_an_empty_site_of_Ta_to_its_neighbours_Å": [2.684, 2.708, 2.734]}, "saddle": {"mean_distance_from_Mg_to_its_10_nearest_Ta_Å": [2.977, 3.0, 3.024], "mean_distance_from_an_empty_site_of_Ta_to_its_neighbours_less_any_that_has_left_its_site_Å": [2.758, 2.776, 2.795]}, "barrier_eV": [0.791, 0.783, 0.775]}, "biaxial_strain_on_(1 1 0)_unless_another_is_named": {"strain_%": [-2.0, -1.0, 0.0, 1.0, 2.0], "stress_GPa": [-6.45, -3.11, 0.0, 2.81, 5.25], "volume_change_per_unit_strain": 0.96, "lowest_form": {"plane": ["(1 -1 0)", "(1 -1 0)", null, "(1 1 0)", "(1 1 0)"], "mean_distance_from_Mg_to_its_10_nearest_Ta_Å": [2.961, 2.976, 2.99, 3.008, 3.025], "mean_distance_from_an_empty_site_of_Ta_to_its_neighbours_Å": [2.678, 2.694, 2.708, 2.725, 2.741]}, "saddle": {"plane": ["(1 0 1)", "(1 0 1)", null, "(1 0 -1)", "(1 0 -1)"], "mean_distance_from_Mg_to_its_10_nearest_Ta_Å": [2.973, 2.988, 3.0, 3.018, 3.035], "mean_distance_from_an_empty_site_of_Ta_to_its_neighbours_less_any_that_has_left_its_site_Å": [2.761, 2.769, 2.776, 2.792, 2.806]}, "barrier_eV": [0.693, 0.739, 0.783, 0.728, 0.658]}, "uniaxial_stress_along_[1 0 0]_unless_another_is_named": {"strain_%": [-1.0, 0.0, 1.0], "stress_GPa": [-1.66, 0.0, 1.61], "volume_change_per_unit_strain": 0.26, "lowest_form": {"mean_distance_from_Mg_to_its_10_nearest_Ta_Å": [2.985, 2.99, 2.994], "mean_distance_from_an_empty_site_of_Ta_to_its_neighbours_Å": [2.704, 2.708, 2.712]}, "saddle": {"direction": ["[0 1 0]", null, "[1 0 0]"], "mean_distance_from_Mg_to_its_10_nearest_Ta_Å": [2.995, 3.0, 3.003], "mean_distance_from_an_empty_site_of_Ta_to_its_neighbours_less_any_that_has_left_its_site_Å": [2.774, 2.776, 2.78]}, "barrier_eV": [0.777, 0.783, 0.777]}}, "run_times": ["PBEsol relaxation and search for lower states of the perfect supercell, in the DFT code (128 atoms): 106 s on 32 vCPUs (AMD EPYC).", "PBEsol relaxation and search for lower states, in the DFT code (127 atoms): 1,684 s on 32 vCPUs (AMD EPYC 9755).", "PBEsol relaxations and searches for lower states under strain of the perfect supercell, in the DFT code, 7 runs (128 atoms): 295 to 2,877 s each on 32 vCPUs (AMD EPYC, Intel Xeon).", "PBEsol relaxations and searches for lower states under strain, in the DFT code, 3 runs (127 atoms): 1,479 to 3,358 s each on 32 vCPUs (AMD EPYC, AMD EPYC 9755, Intel Xeon).", "PBEsol saddle search, in the DFT code (127 atoms): 2,300 s on 32 vCPUs (AMD EPYC 9755).", "PBEsol saddle search and search for lower states, in the DFT code (127 atoms): 1,077 s on 32 vCPUs (Intel Xeon).", "PBEsol saddle searches and searches for lower states under strain, in the DFT code, 3 runs (127 atoms): 2,068 to 10,562 s each on 32 vCPUs (AMD EPYC, Intel Xeon).", "PBEsol saddle searches and searches for lower states under strain, in the DFT code, in which at least one calculation stopped for want of memory (127 atoms): 3,152 s on 32 vCPUs (AMD EPYC 9755).", "r²SCAN relaxation and search for lower states of the perfect supercell, in the DFT code (128 atoms): 153 s on 32 vCPUs (AMD EPYC).", "r²SCAN relaxation and search for lower states, in the DFT code (127 atoms): 1,273 s on 32 vCPUs (AMD EPYC).", "r²SCAN saddle search and search for lower states, in the DFT code (127 atoms): 2,199 s on 32 vCPUs (AMD EPYC).", "RPBE relaxation and search for lower states of the perfect supercell, in the DFT code (128 atoms): 99 s on 32 vCPUs (AMD EPYC).", "RPBE relaxation and search for lower states, in the DFT code (127 atoms): 681 s on 32 vCPUs (AMD EPYC).", "RPBE saddle search and search for lower states, in the DFT code (127 atoms): 1,242 s on 32 vCPUs (AMD EPYC)."]}